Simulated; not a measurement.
{"material": "amorphous B₀.₉Y₀.₁O₁.₅ on InSb", "family": "amorphous insulators on silicon, germanium and other cubic channels", "design": {"channel": "InSb", "host": "B", "guest": "Y", "share": 0.1, "nitrogen": 0}, "what": "one periodic stack of amorphous B₀.₉Y₀.₁O₁.₅ and InSb(001), with two interfaces", "formula": "In48Y9B81O147Sb40", "method": "A stack is periodic, with two abrupt interfaces on InSb(001), and has no native oxide, interlayer, hydrogen or fixed charge. Both of the channel's faces end in In. The insulator has just enough extra anions to take the electrons of the faces' cut bonds. The insulator was melted and quenched between the faces by the learned potential PET-MAD, with every mass set to 25 u, under restraints that keep the channel whole, its back bonds free of anions, the anions apart and the film unpolarised. Then r²SCAN relaxed it for up to about eight steps at one k-point, with the channel's inner planes held, and lined up the two sides by the potentials at their atoms. The insulator's edges are medians over 6 cells of the glass alone, which PET-MAD quenched and r²SCAN relaxed. They are from PBE0 with 1/ε∞ of exact exchange, in one snapshot of PET-MAD's zero-point and 300 K vibrations. The channel's edges are HSE06's at r²SCAN's lattice, with the valence edge raised as spin–orbit coupling raises r²SCAN's. The code is our DFT code, but for the channel's lattice and spin–orbit shift and the glass's ε∞, which are VASP's.", "check_against_measurements": {"summary": "This method failed its check, against internal photoemission from one group on 12 channels and photoemission from seven groups on silicon. Between channels, a change in the insulator's conduction edge over the channel's valence edge was 0.68 eV off (root mean square), where 0.5 was allowed and predicting no change gives 0.70. A change of insulator was 0.69 eV off for electrons, against 0.64, and 0.87 for holes, against 0.92. Without silica, both were about twice as far off as predicting no change. Against internal photoemission, the conduction edges of insulators other than silica lay 0.5 eV too low on silicon, on average, and 0.5 eV too high on germanium. Barriers for holes were 0.7 eV too high on average, and Al₂O₃'s and HfO₂'s on silicon 0.9 to 2.3 eV too high. Nine of the alloy channels weren't compared, SiGe among them. The channel's gap, which the barrier for electrons subtracts, is unchecked, as are the density, the permittivity and the bonds.", "properties": {}}, "caveats": ["The potential feels no long-range field, and it sets where the ions near the interface end up, and so the interface's dipole. Melting eight pairs again in r²SCAN moved their mean barriers by up to 0.7 eV, and the standard errors leave that out.", "A stack has a gap if r²SCAN gives it over 0.3 eV at its one k-point. The others are averaged in, and the mean is unsound if they are the majority.", "By our own rule, a cell is partly crystallised if its cations' strongest Bragg peak is over half a perfect crystal's. Glassy ones have 0.15 to 0.4 of it, and some lie between.", "The hybrid's gaps of these glasses can miss those of real films by about 2 eV either way. Silica's is 9.9 eV against a measured 8.9 (Afanas'ev and Stesmans, 2000)."], "caution": "Some of these results are doubtful; see the notes after them.", "this_stack": {"electron_barrier_ev": 4.514, "hole_barrier_ev": 4.68, "r2scan_gap_at_one_k_point_ev": 1.063}, "mean_of_all_stacks": {"electron_barrier_ev": 4.911, "hole_barrier_ev": 4.281, "percent_with_a_gap": 100.0}, "partly_crystallised": false, "strongest_bragg_peak_of_the_cations": 0.092, "mean_atom_of_the_channel_faces": {"bonds_to_insulator_anions": 2.625, "bonds_to_insulator_cations": 0.188, "bonds_along_the_face": 0.0, "share_with_under_four_bonds": 0.0}, "largest_force_left_ev_angstrom": 0.73, "quench_ps": 14.7, "structure_from_learned_potential": {"lattice_angstrom": [[13.113, 0.0, 0.0], [0.0, 13.113, 0.0], [0.0, 0.0, 35.22]], "sites_fractional": [["In", 0.048, 0.0292, 0.4524], ["In", 0.282, 0.2548, 0.4729], ["In", 0.0085, 0.4919, 0.4595], ["In", 0.2873, 0.6625, 0.4833], ["In", 0.5398, 0.031, 0.4669], ["In", 0.7539, 0.2418, 0.4635], ["In", 0.503, 0.5046, 0.4548], ["In", 0.7591, 0.7544, 0.4611], ["Sb", 0.1401, 0.361, 0.4199], ["Sb", 0.3862, 0.1245, 0.4213], ["Sb", 0.1515, 0.8601, 0.4242], ["Sb", 0.3695, 0.6276, 0.4119], ["Sb", 0.6338, 0.3693, 0.4169], ["Sb", 0.8845, 0.1288, 0.4163], ["Sb", 0.6289, 0.8816, 0.4194], ["Sb", 0.885, 0.6278, 0.4168], ["In", 0.0066, 0.2571, 0.3713], ["In", 0.2511, 0.9966, 0.3745], ["In", 0.0107, 0.7625, 0.3741], ["In", 0.2437, 0.4941, 0.3713], ["In", 0.5009, 0.2509, 0.3725], ["In", 0.7541, 0.0022, 0.372], ["In", 0.5038, 0.7571, 0.3721], ["In", 0.7552, 0.5028, 0.3731], ["Sb", 0.125, 0.125, 0.3258], ["Sb", 0.375, 0.375, 0.3258], ["Sb", 0.125, 0.625, 0.3258], ["Sb", 0.375, 0.875, 0.3258], ["Sb", 0.625, 0.125, 0.3258], ["Sb", 0.875, 0.375, 0.3258], ["Sb", 0.625, 0.625, 0.3258], ["Sb", 0.875, 0.875, 0.3258], ["In", 0.0, 0.0, 0.2792], ["In", 0.25, 0.25, 0.2792], ["In", 0.0, 0.5, 0.2792], ["In", 0.25, 0.75, 0.2792], ["In", 0.5, 0.0, 0.2792], ["In", 0.75, 0.25, 0.2792], ["In", 0.5, 0.5, 0.2792], ["In", 0.75, 0.75, 0.2792], ["Sb", 0.125, 0.375, 0.2327], ["Sb", 0.375, 0.125, 0.2327], ["Sb", 0.125, 0.875, 0.2327], ["Sb", 0.375, 0.625, 0.2327], ["Sb", 0.625, 0.375, 0.2327], ["Sb", 0.875, 0.125, 0.2327], ["Sb", 0.625, 0.875, 0.2327], ["Sb", 0.875, 0.625, 0.2327], ["In", 0.0, 0.25, 0.1862], ["In", 0.25, 0.0, 0.1862], ["In", 0.0, 0.75, 0.1862], ["In", 0.25, 0.5, 0.1862], ["In", 0.5, 0.25, 0.1862], ["In", 0.75, 0.0, 0.1862], ["In", 0.5, 0.75, 0.1862], ["In", 0.75, 0.5, 0.1862], ["Sb", 0.125, 0.125, 0.1396], ["Sb", 0.375, 0.375, 0.1396], ["Sb", 0.125, 0.625, 0.1396], ["Sb", 0.375, 0.875, 0.1396], ["Sb", 0.625, 0.125, 0.1396], ["Sb", 0.875, 0.375, 0.1396], ["Sb", 0.625, 0.625, 0.1396], ["Sb", 0.875, 0.875, 0.1396], ["In", 0.0029, 0.9968, 0.0937], ["In", 0.2437, 0.2541, 0.0946], ["In", 0.996, 0.5022, 0.0906], ["In", 0.2607, 0.7385, 0.0964], ["In", 0.5117, 0.9864, 0.0924], ["In", 0.7515, 0.2466, 0.0945], ["In", 0.5067, 0.4935, 0.0942], ["In", 0.7493, 0.7517, 0.093], ["Sb", 0.116, 0.364, 0.0452], ["Sb", 0.3718, 0.1188, 0.0542], ["Sb", 0.1482, 0.8768, 0.054], ["Sb", 0.3863, 0.6232, 0.0497], ["Sb", 0.6382, 0.3769, 0.0474], ["Sb", 0.8767, 0.1221, 0.0488], ["Sb", 0.6486, 0.8867, 0.0418], ["Sb", 0.8855, 0.6453, 0.0462], ["In", 0.9866, 0.2361, 0.9921], ["In", 0.2402, 0.0195, 0.0044], ["In", 0.0386, 0.7814, 0.9985], ["In", 0.276, 0.4737, 0.0098], ["In", 0.4825, 0.2603, 0.0153], ["In", 0.838, 0.981, 0.9892], ["In", 0.5316, 0.7411, 0.0057], ["In", 0.7385, 0.5318, 0.0042], ["O", 0.1075, 0.0931, 0.986], ["O", 0.7385, 0.0648, 0.552], ["B", 0.8531, 0.377, 0.5097], ["O", 0.0857, 0.8771, 0.5643], ["O", 0.3959, 0.5714, 0.6427], ["B", 0.4461, 0.3743, 0.9535], ["O", 0.8404, 0.8621, 0.6495], ["O", 0.1305, 0.6715, 0.9676], ["B", 0.2037, 0.5613, 0.727], ["B", 0.3668, 0.8892, 0.8796], ["O", 0.5373, 0.9871, 0.5838], ["B", 0.7055, 0.7122, 0.9022], ["O", 0.4487, 0.1905, 0.8924], ["O", 0.5055, 0.8026, 0.6809], ["O", 0.5897, 0.2935, 0.8701], ["B", 0.1895, 0.0972, 0.514], ["O", 0.1499, 0.02, 0.5352], ["B", 0.0939, 0.8599, 0.7017], ["O", 0.5924, 0.0834, 0.8338], ["B", 0.6807, 0.2447, 0.8758], ["O", 0.4953, 0.3022, 0.7569], ["O", 0.9715, 0.5664, 0.6669], ["B", 0.2937, 0.0554, 0.7567], ["B", 0.4518, 0.4175, 0.6918], ["B", 0.5258, 0.0871, 0.6605], ["B", 0.2767, 0.0906, 0.6266], ["O", 0.7561, 0.7086, 0.6607], ["O", 0.1462, 0.1316, 0.4812], ["B", 0.4291, 0.7567, 0.5379], ["O", 0.923, 0.7336, 0.6871], ["B", 0.7037, 0.6674, 0.6904], ["B", 0.6542, 0.8762, 0.8739], ["B", 0.9533, 0.3765, 0.8792], ["O", 0.3329, 0.2567, 0.5735], ["O", 0.7929, 0.9986, 0.6121], ["O", 0.0375, 0.3162, 0.8777], ["B", 0.2876, 0.4259, 0.9174], ["O", 0.7326, 0.4547, 0.8363], ["O", 0.0541, 0.47, 0.9695], ["Y", 0.5217, 0.1479, 0.7849], ["O", 0.4351, 0.8357, 0.8586], ["B", 0.6243, 0.5298, 0.5676], ["O", 0.8142, 0.9182, 0.8192], ["O", 0.6557, 0.2866, 0.6981], ["O", 0.78, 0.7146, 0.5647], ["B", 0.1964, 0.5279, 0.6607], ["B", 0.1724, 0.8621, 0.8926], ["Y", 0.4752, 0.2719, 0.6049], ["O", 0.6815, 0.4435, 0.5644], ["O", 0.6241, 0.1232, 0.673], ["O", 0.429, 0.5849, 0.9525], ["B", 0.1382, 0.9035, 0.5973], ["O", 0.1743, 0.493, 0.8271], ["O", 0.6171, 0.6201, 0.4684], ["O", 0.5241, 0.4751, 0.7094], ["B", 0.4518, 0.8049, 0.714], ["O", 0.3827, 0.3919, 0.9204], ["O", 0.6349, 0.2916, 0.5973], ["B", 0.4951, 0.2483, 0.8649], ["Y", 0.988, 0.5874, 0.9334], ["Y", 0.3028, 0.3504, 0.8245], ["O", 0.3901, 0.3757, 0.99], ["O", 0.8724, 0.3233, 0.968], ["O", 0.8088, 0.3442, 0.5929], ["O", 0.224, 0.1305, 0.747], ["O", 0.2883, 0.0031, 0.6477], ["B", 0.1194, 0.4107, 0.9521], ["B", 0.8444, 0.7636, 0.6653], ["O", 0.8818, 0.2189, 0.6736], ["B", 0.8972, 0.284, 0.7048], ["O", 0.6564, 0.8032, 0.9019], ["O", 0.0524, 0.5976, 0.7946], ["O", 0.9656, 0.4149, 0.6004], ["B", 0.1605, 0.1583, 0.8583], ["Y", 0.7084, 0.9684, 0.6777], ["O", 0.4819, 0.7463, 0.7444], ["O", 0.1537, 0.7996, 0.6787], ["B", 0.7255, 0.7815, 0.7433], ["B", 0.3675, 0.0103, 0.9338], ["Y", 0.0399, 0.5655, 0.61], ["B", 0.138, 0.5415, 0.7939], ["O", 0.3091, 0.2853, 0.7652], ["O", 0.9226, 0.4242, 0.9124], ["O", 0.8725, 0.8195, 0.4967], ["B", 0.7244, 0.3594, 0.7062], ["B", 0.5893, 0.899, 0.5893], ["O", 0.5668, 0.5281, 0.8436], ["B", 0.1642, 0.5012, 0.8667], ["B", 0.4645, 0.7415, 0.847], ["Y", 0.9597, 0.2464, 0.615], ["O", 0.8392, 0.5036, 0.9598], ["B", 0.7011, 0.7687, 0.5503], ["B", 0.044, 0.9957, 0.6549], ["B", 0.452, 0.1832, 0.9305], ["O", 0.4473, 0.1276, 0.5577], ["B", 0.842, 0.7739, 0.9461], ["B", 0.3219, 0.8814, 0.7518], ["O", 0.3469, 0.8187, 0.7815], ["O", 0.7932, 0.8552, 0.9602], ["O", 0.1396, 0.1794, 0.8975], ["Y", 0.5075, 0.6821, 0.6277], ["O", 0.2347, 0.8716, 0.6045], ["O", 0.4697, 0.7118, 0.8099], ["O", 0.1989, 0.5235, 0.7634], ["O", 0.6187, 0.6087, 0.6812], ["O", 0.279, 0.1456, 0.5239], ["O", 0.2651, 0.3873, 0.5122], ["O", 0.0542, 0.9497, 0.689], ["B", 0.3346, 0.1543, 0.5618], ["B", 0.81, 0.0689, 0.5803], ["B", 0.493, 0.8864, 0.6517], ["O", 0.6606, 0.8413, 0.837], ["O", 0.3891, 0.4375, 0.5942], ["B", 0.0237, 0.0391, 0.9743], ["O", 0.5221, 0.9825, 0.6681], ["B", 0.3076, 0.9142, 0.6283], ["O", 0.9629, 0.9216, 0.7783], ["O", 0.5346, 0.4416, 0.9559], ["O", 0.2917, 0.968, 0.9539], ["O", 0.3695, 0.8682, 0.7173], ["B", 0.9961, 0.8327, 0.7635], ["O", 0.992, 0.2912, 0.7204], ["O", 0.2146, 0.6608, 0.5335], ["O", 0.1119, 0.5726, 0.4908], ["O", 0.2661, 0.8648, 0.8769], ["O", 0.887, 0.3989, 0.4743], ["O", 0.7362, 0.7836, 0.7818], ["B", 0.7962, 0.3836, 0.8504], ["O", 0.2481, 0.4407, 0.8812], ["B", 0.959, 0.6322, 0.6944], ["O", 0.8394, 0.0517, 0.6958], ["B", 0.0641, 0.9905, 0.8542], ["O", 0.0826, 0.9656, 0.6213], ["O", 0.0967, 0.5481, 0.8878], ["B", 0.5803, 0.609, 0.8674], ["B", 0.7034, 0.3563, 0.5844], ["O", 0.4136, 0.4309, 0.7809], ["O", 0.455, 0.401, 0.653], ["O", 0.0914, 0.9166, 0.8797], ["O", 0.877, 0.8569, 0.5826], ["B", 0.2344, 0.2318, 0.7446], ["O", 0.9445, 0.6877, 0.5913], ["O", 0.9609, 0.7421, 0.7779], ["B", 0.5096, 0.3861, 0.7802], ["O", 0.9914, 0.6095, 0.7313], ["O", 0.3835, 0.5294, 0.4997], ["B", 0.1598, 0.2348, 0.6363], ["B", 0.7456, 0.0545, 0.5135], ["O", 0.6495, 0.9741, 0.885], ["O", 0.4586, 0.1493, 0.6459], ["B", 0.0741, 0.9483, 0.5368], ["B", 0.6235, 0.6359, 0.5058], ["O", 0.8216, 0.3404, 0.7193], ["O", 0.4162, 0.0985, 0.9485], ["B", 0.1926, 0.7168, 0.9409], ["O", 0.0985, 0.3091, 0.9419], ["O", 0.1218, 0.5189, 0.557], ["B", 0.8843, 0.4061, 0.5768], ["O", 0.9364, 0.7379, 0.9566], ["O", 0.4285, 0.7661, 0.9635], ["O", 0.4102, 0.3663, 0.4745], ["O", 0.2903, 0.0845, 0.5888], ["O", 0.1274, 0.068, 0.8441], ["O", 0.0012, 0.9385, 0.9819], ["B", 0.914, 0.9398, 0.8121], ["O", 0.1822, 0.4671, 0.6311], ["O", 0.6336, 0.1409, 0.7396], ["O", 0.4869, 0.2638, 0.9531], ["O", 0.2083, 0.4951, 0.6975], ["O", 0.0894, 0.2698, 0.6643], ["B", 0.6325, 0.4624, 0.8265], ["B", 0.4105, 0.4777, 0.6284], ["B", 0.4322, 0.7588, 0.7785], ["B", 0.0008, 0.6508, 0.7663], ["O", 0.4454, 0.2641, 0.8319], ["O", 0.9426, 0.0967, 0.961], ["O", 0.7034, 0.461, 0.701], ["O", 0.1682, 0.2898, 0.7251], ["O", 0.7133, 0.8643, 0.7217], ["B", 0.3849, 0.682, 0.9496], ["O", 0.4984, 0.9835, 0.5189], ["O", 0.7903, 0.2965, 0.5157], ["B", 0.1464, 0.5833, 0.5277], ["O", 0.6005, 0.4065, 0.796], ["O", 0.2072, 0.6653, 0.7206], ["B", 0.0919, 0.2668, 0.9054], ["B", 0.6394, 0.1842, 0.7058], ["O", 0.6791, 0.1044, 0.4893], ["O", 0.8883, 0.4363, 0.5401], ["O", 0.1279, 0.2586, 0.6008], ["O", 0.9666, 0.9855, 0.8407], ["B", 0.5226, 0.5432, 0.962], ["O", 0.7987, 0.7048, 0.9202], ["B", 0.9009, 0.1103, 0.6769], ["O", 0.8199, 0.9928, 0.4983], ["O", 0.9, 0.3984, 0.8472], ["O", 0.9926, 0.9547, 0.5113], ["O", 0.6641, 0.7334, 0.5153], ["B", 0.8726, 0.7485, 0.5792], ["B", 0.6408, 0.0664, 0.8663], ["B", 0.4934, 0.034, 0.5519], ["O", 0.3911, 0.0727, 0.7659], ["B", 0.1809, 0.7009, 0.685], ["O", 0.9856, 0.0854, 0.6545], ["B", 0.8912, 0.9164, 0.5039], ["O", 0.1471, 0.7945, 0.9211], ["O", 0.5982, 0.5735, 0.6002], ["O", 0.4022, 0.97, 0.9004], ["B", 0.8757, 0.4098, 0.9486], ["O", 0.7265, 0.6837, 0.7274], ["B", 0.8393, 0.9043, 0.613], ["O", 0.3995, 0.7688, 0.5042], ["O", 0.5011, 0.6748, 0.8738], ["O", 0.2536, 0.958, 0.756], ["O", 0.4626, 0.7438, 0.5709], ["O", 0.0719, 0.8267, 0.7371], ["O", 0.8887, 0.1308, 0.5822], ["O", 0.5811, 0.8558, 0.6254], ["O", 0.2225, 0.4429, 0.9482], ["B", 0.3903, 0.3473, 0.7498], ["B", 0.3518, 0.4301, 0.4968], ["O", 0.7693, 0.2987, 0.8709], ["B", 0.7378, 0.8504, 0.811], ["O", 0.6704, 0.6232, 0.8865], ["O", 0.3983, 0.8651, 0.6328], ["B", 0.085, 0.28, 0.7031], ["O", 0.3764, 0.3746, 0.7122], ["O", 0.2376, 0.1738, 0.6469], ["O", 0.2887, 0.6815, 0.9337], ["O", 0.5984, 0.6005, 0.9801], ["O", 0.6577, 0.854, 0.5649], ["B", 0.6142, 0.512, 0.6965], ["O", 0.5937, 0.5695, 0.5324], ["O", 0.6873, 0.1456, 0.8867], ["O", 0.2121, 0.2271, 0.8386], ["O", 0.1771, 0.6339, 0.6549], ["Y", 0.2333, 0.3921, 0.5754]]}, "structure_after_r2scan": {"lattice_angstrom": [[13.113, 0.0, 0.0], [0.0, 13.113, 0.0], [0.0, 0.0, 35.22]], "sites_fractional": [["In", 0.0353, 0.0194, 0.4495], ["In", 0.2659, 0.2588, 0.4688], ["In", 0.9982, 0.5019, 0.4604], ["In", 0.2819, 0.6458, 0.4854], ["In", 0.53, 0.035, 0.4651], ["In", 0.7473, 0.2444, 0.4655], ["In", 0.5045, 0.5006, 0.4545], ["In", 0.7508, 0.7531, 0.4613], ["Sb", 0.1277, 0.3697, 0.4201], ["Sb", 0.3784, 0.127, 0.4195], ["Sb", 0.1492, 0.8562, 0.4242], ["Sb", 0.3695, 0.6251, 0.413], ["Sb", 0.6323, 0.367, 0.4163], ["Sb", 0.8773, 0.1311, 0.4174], ["Sb", 0.6246, 0.8834, 0.4201], ["Sb", 0.8788, 0.6325, 0.4161], ["In", 0.0036, 0.2545, 0.3714], ["In", 0.2492, 0.9947, 0.3744], ["In", 0.0104, 0.7619, 0.3732], ["In", 0.2435, 0.4939, 0.3713], ["In", 0.4983, 0.2489, 0.3717], ["In", 0.7522, 0.0014, 0.3721], ["In", 0.502, 0.7564, 0.3724], ["In", 0.7538, 0.5021, 0.3726], ["Sb", 0.125, 0.125, 0.3258], ["Sb", 0.375, 0.375, 0.3258], ["Sb", 0.125, 0.625, 0.3258], ["Sb", 0.375, 0.875, 0.3258], ["Sb", 0.625, 0.125, 0.3258], ["Sb", 0.875, 0.375, 0.3258], ["Sb", 0.625, 0.625, 0.3258], ["Sb", 0.875, 0.875, 0.3258], ["In", 0.0, 0.0, 0.2792], ["In", 0.25, 0.25, 0.2792], ["In", 0.0, 0.5, 0.2792], ["In", 0.25, 0.75, 0.2792], ["In", 0.5, 0.0, 0.2792], ["In", 0.75, 0.25, 0.2792], ["In", 0.5, 0.5, 0.2792], ["In", 0.75, 0.75, 0.2792], ["Sb", 0.125, 0.375, 0.2327], ["Sb", 0.375, 0.125, 0.2327], ["Sb", 0.125, 0.875, 0.2327], ["Sb", 0.375, 0.625, 0.2327], ["Sb", 0.625, 0.375, 0.2327], ["Sb", 0.875, 0.125, 0.2327], ["Sb", 0.625, 0.875, 0.2327], ["Sb", 0.875, 0.625, 0.2327], ["In", 0.0, 0.25, 0.1862], ["In", 0.25, 0.0, 0.1862], ["In", 0.0, 0.75, 0.1862], ["In", 0.25, 0.5, 0.1862], ["In", 0.5, 0.25, 0.1862], ["In", 0.75, 0.0, 0.1862], ["In", 0.5, 0.75, 0.1862], ["In", 0.75, 0.5, 0.1862], ["Sb", 0.125, 0.125, 0.1396], ["Sb", 0.375, 0.375, 0.1396], ["Sb", 0.125, 0.625, 0.1396], ["Sb", 0.375, 0.875, 0.1396], ["Sb", 0.625, 0.125, 0.1396], ["Sb", 0.875, 0.375, 0.1396], ["Sb", 0.625, 0.625, 0.1396], ["Sb", 0.875, 0.875, 0.1396], ["In", 0.0025, 0.9977, 0.0932], ["In", 0.244, 0.2517, 0.0925], ["In", 0.9964, 0.502, 0.0898], ["In", 0.2572, 0.7433, 0.0948], ["In", 0.5069, 0.9911, 0.0909], ["In", 0.7507, 0.2483, 0.0944], ["In", 0.5036, 0.4954, 0.0939], ["In", 0.748, 0.7545, 0.0921], ["Sb", 0.1077, 0.3576, 0.0425], ["Sb", 0.3613, 0.1118, 0.0466], ["Sb", 0.1362, 0.8713, 0.0491], ["Sb", 0.3802, 0.6212, 0.0475], ["Sb", 0.6309, 0.3734, 0.046], ["Sb", 0.8672, 0.1165, 0.0485], ["Sb", 0.6423, 0.885, 0.0388], ["Sb", 0.8783, 0.6423, 0.0434], ["In", 0.9684, 0.2303, 0.9906], ["In", 0.2218, 0.0104, 0.9965], ["In", 0.0136, 0.7781, 0.9942], ["In", 0.2638, 0.4741, 0.0072], ["In", 0.4728, 0.2635, 0.0118], ["In", 0.8159, 0.977, 0.9867], ["In", 0.5238, 0.7362, 0.0027], ["In", 0.7297, 0.526, 0.0026], ["O", 0.0897, 0.0869, 0.9802], ["O", 0.727, 0.0708, 0.5521], ["B", 0.8266, 0.3979, 0.512], ["O", 0.0594, 0.8982, 0.5671], ["O", 0.3967, 0.5842, 0.6402], ["B", 0.4342, 0.3765, 0.9497], ["O", 0.7904, 0.8842, 0.6544], ["O", 0.1042, 0.6613, 0.9655], ["B", 0.1826, 0.5781, 0.7237], ["B", 0.3611, 0.8846, 0.8767], ["O", 0.5191, 0.0093, 0.5786], ["B", 0.6782, 0.7095, 0.8983], ["O", 0.4198, 0.1965, 0.8884], ["O", 0.4865, 0.8258, 0.6757], ["O", 0.5641, 0.2967, 0.8672], ["B", 0.1734, 0.1009, 0.5094], ["O", 0.1397, 0.0212, 0.5309], ["B", 0.0594, 0.8804, 0.7017], ["O", 0.5737, 0.0853, 0.8311], ["B", 0.6529, 0.2469, 0.8756], ["O", 0.4743, 0.2931, 0.7534], ["O", 0.963, 0.6009, 0.6673], ["B", 0.2647, 0.0541, 0.7529], ["B", 0.4306, 0.4134, 0.6875], ["B", 0.5061, 0.1115, 0.654], ["B", 0.2507, 0.1185, 0.6242], ["O", 0.7103, 0.7286, 0.6667], ["O", 0.1321, 0.1273, 0.4754], ["B", 0.414, 0.7494, 0.5405], ["O", 0.8814, 0.7534, 0.688], ["B", 0.6673, 0.6846, 0.6982], ["B", 0.6346, 0.8788, 0.8708], ["B", 0.9326, 0.3702, 0.8763], ["O", 0.309, 0.2773, 0.5694], ["O", 0.7612, 0.0248, 0.6163], ["O", 0.0157, 0.3084, 0.873], ["B", 0.2725, 0.4227, 0.9138], ["O", 0.7064, 0.449, 0.8342], ["O", 0.0389, 0.4612, 0.9661], ["Y", 0.4962, 0.139, 0.7823], ["O", 0.422, 0.8412, 0.8498], ["B", 0.6024, 0.5246, 0.5689], ["O", 0.8224, 0.9113, 0.8339], ["O", 0.6417, 0.2978, 0.7074], ["O", 0.7534, 0.7392, 0.5708], ["B", 0.1852, 0.5561, 0.6564], ["B", 0.1976, 0.8791, 0.9115], ["Y", 0.4611, 0.2899, 0.5957], ["O", 0.6086, 0.4187, 0.567], ["O", 0.5981, 0.1585, 0.6687], ["O", 0.4283, 0.5847, 0.9476], ["B", 0.1119, 0.9291, 0.5995], ["O", 0.1577, 0.4884, 0.8225], ["O", 0.6193, 0.6165, 0.4697], ["O", 0.4981, 0.4714, 0.7074], ["B", 0.431, 0.821, 0.7082], ["O", 0.3702, 0.3959, 0.9165], ["O", 0.6242, 0.2535, 0.591], ["B", 0.4703, 0.2512, 0.8613], ["Y", 0.9744, 0.5814, 0.9308], ["Y", 0.2805, 0.3473, 0.8197], ["O", 0.3803, 0.3789, 0.9862], ["O", 0.8562, 0.3189, 0.9655], ["O", 0.7694, 0.3642, 0.5936], ["O", 0.1969, 0.1288, 0.7411], ["O", 0.2622, 0.0338, 0.6467], ["B", 0.1045, 0.4026, 0.9486], ["B", 0.7989, 0.7858, 0.6695], ["O", 0.8608, 0.25, 0.6743], ["B", 0.881, 0.3105, 0.7065], ["O", 0.6284, 0.8004, 0.8962], ["O", 0.0268, 0.5851, 0.7918], ["O", 0.9175, 0.4497, 0.6023], ["B", 0.1516, 0.1512, 0.8542], ["Y", 0.6787, 0.0038, 0.6882], ["O", 0.4639, 0.7596, 0.7374], ["O", 0.1171, 0.8191, 0.6782], ["B", 0.7066, 0.8056, 0.7479], ["B", 0.3496, 0.0144, 0.9244], ["Y", 0.0156, 0.5866, 0.6079], ["B", 0.1178, 0.5396, 0.7904], ["O", 0.2885, 0.2785, 0.7607], ["O", 0.9065, 0.4179, 0.9095], ["O", 0.8587, 0.8228, 0.4981], ["B", 0.7065, 0.3747, 0.7143], ["B", 0.5669, 0.9187, 0.5837], ["O", 0.5391, 0.5218, 0.8406], ["B", 0.1474, 0.4954, 0.8626], ["B", 0.4475, 0.7446, 0.8397], ["Y", 0.9313, 0.2786, 0.6141], ["O", 0.8272, 0.5005, 0.957], ["B", 0.6793, 0.7839, 0.55], ["B", 0.0193, 0.0234, 0.6558], ["B", 0.4304, 0.1854, 0.9265], ["O", 0.4222, 0.1473, 0.5541], ["B", 0.8223, 0.7731, 0.9389], ["B", 0.2968, 0.883, 0.7473], ["O", 0.3251, 0.8173, 0.7756], ["O", 0.7767, 0.8566, 0.9525], ["O", 0.1278, 0.1785, 0.892], ["Y", 0.5151, 0.6906, 0.6285], ["O", 0.2083, 0.8972, 0.6063], ["O", 0.4575, 0.7174, 0.8023], ["O", 0.1796, 0.5339, 0.7592], ["O", 0.5894, 0.6175, 0.6889], ["O", 0.2551, 0.16, 0.5205], ["O", 0.2509, 0.401, 0.5075], ["O", 0.0238, 0.972, 0.6891], ["B", 0.3098, 0.1737, 0.5588], ["B", 0.7836, 0.0896, 0.5837], ["B", 0.474, 0.909, 0.6457], ["O", 0.6544, 0.853, 0.8333], ["O", 0.3785, 0.4562, 0.5901], ["B", 0.0021, 0.0344, 0.9714], ["O", 0.5106, 0.006, 0.6617], ["B", 0.2838, 0.944, 0.628], ["O", 0.9643, 0.9283, 0.7907], ["O", 0.5265, 0.438, 0.9516], ["O", 0.2652, 0.9705, 0.9399], ["O", 0.3443, 0.8777, 0.7123], ["B", 0.9864, 0.8439, 0.7702], ["O", 0.9783, 0.3178, 0.7192], ["O", 0.2195, 0.6202, 0.5386], ["O", 0.1043, 0.5915, 0.4892], ["O", 0.2723, 0.8397, 0.8866], ["O", 0.8803, 0.4106, 0.4795], ["O", 0.7592, 0.815, 0.7812], ["B", 0.7712, 0.3809, 0.8497], ["O", 0.2318, 0.4357, 0.8771], ["B", 0.9309, 0.6583, 0.6954], ["O", 0.8186, 0.0835, 0.6971], ["B", 0.0788, 0.9817, 0.8652], ["O", 0.0576, 0.9957, 0.622], ["O", 0.0788, 0.5414, 0.8832], ["B", 0.5514, 0.6052, 0.8636], ["B", 0.6684, 0.3405, 0.5825], ["O", 0.3918, 0.4242, 0.775], ["O", 0.4374, 0.4065, 0.6486], ["O", 0.1159, 0.9316, 0.8956], ["O", 0.8486, 0.8813, 0.5898], ["B", 0.2125, 0.2298, 0.7396], ["O", 0.9232, 0.7135, 0.5924], ["O", 0.9684, 0.7498, 0.7858], ["B", 0.4871, 0.3784, 0.7764], ["O", 0.9497, 0.6321, 0.7331], ["O", 0.3896, 0.5232, 0.4987], ["B", 0.1334, 0.2668, 0.6317], ["B", 0.7326, 0.0589, 0.5141], ["O", 0.6221, 0.975, 0.8833], ["O", 0.4372, 0.1677, 0.6375], ["B", 0.058, 0.9581, 0.536], ["B", 0.6195, 0.636, 0.5072], ["O", 0.8066, 0.3607, 0.7245], ["O", 0.394, 0.0977, 0.9428], ["B", 0.1837, 0.7119, 0.9487], ["O", 0.0823, 0.3029, 0.9369], ["O", 0.076, 0.5191, 0.5524], ["B", 0.8364, 0.4357, 0.5786], ["O", 0.9186, 0.7375, 0.9477], ["O", 0.4169, 0.7646, 0.961], ["O", 0.3983, 0.3597, 0.4725], ["O", 0.2648, 0.1067, 0.5864], ["O", 0.133, 0.0522, 0.8445], ["O", 0.9777, 0.9354, 0.981], ["B", 0.9225, 0.933, 0.8264], ["O", 0.1683, 0.4978, 0.6261], ["O", 0.6076, 0.1293, 0.7338], ["O", 0.4699, 0.2622, 0.9489], ["O", 0.2015, 0.5188, 0.6928], ["O", 0.0653, 0.3046, 0.6604], ["B", 0.6067, 0.4562, 0.8241], ["B", 0.4019, 0.4909, 0.625], ["B", 0.4148, 0.7643, 0.7719], ["B", 0.9804, 0.6576, 0.7684], ["O", 0.4247, 0.263, 0.8271], ["O", 0.9207, 0.0929, 0.9589], ["O", 0.6791, 0.475, 0.7103], ["O", 0.1534, 0.2925, 0.7191], ["O", 0.6744, 0.8856, 0.7278], ["B", 0.3755, 0.6766, 0.9495], ["O", 0.464, 0.002, 0.515], ["O", 0.7656, 0.3149, 0.5164], ["B", 0.1289, 0.5779, 0.5271], ["O", 0.577, 0.4014, 0.7926], ["O", 0.1682, 0.6819, 0.7194], ["B", 0.0749, 0.2628, 0.9005], ["B", 0.6147, 0.1975, 0.705], ["O", 0.667, 0.1096, 0.4895], ["O", 0.8351, 0.4689, 0.542], ["O", 0.0989, 0.292, 0.5968], ["O", 0.979, 0.9617, 0.8567], ["B", 0.5186, 0.5401, 0.9584], ["O", 0.772, 0.7026, 0.9151], ["B", 0.8802, 0.1412, 0.6779], ["O", 0.8048, 0.9958, 0.4984], ["O", 0.8747, 0.3925, 0.8452], ["O", 0.9786, 0.9595, 0.5096], ["O", 0.6549, 0.7352, 0.5157], ["B", 0.8472, 0.7744, 0.5841], ["B", 0.6147, 0.068, 0.8653], ["B", 0.468, 0.0532, 0.5479], ["O", 0.3623, 0.0706, 0.7627], ["B", 0.1504, 0.7219, 0.6836], ["O", 0.9656, 0.1159, 0.6564], ["B", 0.8763, 0.9205, 0.5042], ["O", 0.1651, 0.8125, 0.941], ["O", 0.6031, 0.5765, 0.6013], ["O", 0.3924, 0.9761, 0.8922], ["B", 0.8614, 0.4053, 0.9462], ["O", 0.6932, 0.7061, 0.7342], ["B", 0.8018, 0.9291, 0.6186], ["O", 0.3814, 0.762, 0.5071], ["O", 0.4732, 0.6742, 0.8666], ["O", 0.2252, 0.9562, 0.7527], ["O", 0.4524, 0.7349, 0.5725], ["O", 0.033, 0.8453, 0.736], ["O", 0.858, 0.1572, 0.5865], ["O", 0.5546, 0.8714, 0.6184], ["O", 0.2075, 0.434, 0.9445], ["B", 0.37, 0.3387, 0.7449], ["B", 0.3457, 0.4282, 0.4947], ["O", 0.7432, 0.2977, 0.871], ["B", 0.7456, 0.8617, 0.815], ["O", 0.6394, 0.6199, 0.8837], ["O", 0.376, 0.8986, 0.6292], ["B", 0.0669, 0.3019, 0.6994], ["O", 0.3584, 0.3615, 0.7066], ["O", 0.2099, 0.2042, 0.6423], ["O", 0.2729, 0.6611, 0.9419], ["O", 0.5939, 0.5965, 0.9768], ["O", 0.6284, 0.8723, 0.557], ["B", 0.5876, 0.5186, 0.7019], ["O", 0.5883, 0.5689, 0.5334], ["O", 0.6545, 0.1478, 0.8869], ["O", 0.1921, 0.2208, 0.8312], ["O", 0.1648, 0.6614, 0.6521], ["Y", 0.2207, 0.4198, 0.5705]]}, "definitions": "The barrier for holes is the channel's valence edge less the insulator's, and that for electrons is the insulator's conduction edge less the channel's. By our own rule, the glass's valence edge passes over one filled level for every 20 anions, which in oxides usually puts it 0.2 to 0.7 eV under the highest, and with nitrogen can put it further. Its conduction edge passes over up to as many empty levels that are spread over fewer than ten atoms.", "notes_on_the_results": {"caveats": ["The channel has next to no gap in this calculation, and any that the real one has would lower the barrier for electrons."]}, "run_times": ["r²SCAN and HSE06 on the channel's crystal in our DFT code (8 atoms): 59 s on 16 vCPUs (AMD EPYC).", "melt, quench and vibrations of the glass with PET-MAD, 6 runs (125 atoms): 1,963 to 2,619 s each on 4 vCPUs (AMD EPYC).", "r²SCAN relaxation of the glass in our DFT code, 6 runs (125 atoms): 328 to 1,206 s each on 16 vCPUs (Intel Xeon).", "levels of the glass in our DFT code, once with HSE06 and twice with dielectric-dependent PBE0, 6 runs (125 atoms): 418 to 707 s each on 16 vCPUs (Intel Xeon).", "melt and quench of the insulator on the channel with PET-MAD, 10 runs (325 atoms): 1,484 to 2,326 s each on 16 vCPUs (AMD EPYC, Intel Xeon).", "r²SCAN relaxation of the stack in our DFT code, 10 runs (325 atoms): 506 to 1,696 s each on 16 vCPUs (AMD EPYC, Intel Xeon)."]}